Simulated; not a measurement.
{"title": "Diffusion of Si through hexagonal MoC, by Mo vacancies", "series": ["Guests in hexagonal MoC, on the Mo site", "Si in conducting carbides, on a metal's site"], "method": "Plane-wave PAW DFT in our DFT code, in a neutral periodic cell of the ideal crystal, of fixed size, at 0 K, with no zero-point energy or spin–orbit coupling. The learned potential PET-OMat-S 1.0 proposed starting structures, and gives none of the values. r²SCAN relaxed them with quicker settings: a 2×2×2 k-mesh, a smearing of 0.2 eV, coarser grids, larger cores for a host's late metals, and plane waves that fade out around 390 eV. r²SCAN's energies are single points at those structures, on a 6×6×6 mesh (interpolated from a coarser one) with that cutoff at 450 eV and a search for lower electronic and magnetic states, and are extrapolated from a smearing of 0.1 eV to none. PBEsol, RPBE and optB86b-vdW gave single points on the coarse mesh, with spin only where r²SCAN has moments and with those structures stretched to each one's own lattice, and take r²SCAN's correction for the mesh. HSE06 did likewise at r²SCAN's lattice, for r²SCAN's lowest form and highest saddle alone, though a hybrid on so coarse a mesh is unreliable in a conductor.", "search": "The potential found 29 forms and tried 150 paths between them. r²SCAN then made 32 relaxations, screened the saddles that could matter by single points, and made 29 climbing-image elastic bands, from bent starts. No saddle's vibrations were calculated. The search allows one vacancy, within 5.1 Å of the guest, and at most one host atom on a wrong site, so it leaves out clusters of vacancies. This is diffusion through the perfect lattice, while in a real film grain boundaries are often much faster.", "definitions": "The migration barrier is the highest saddle of the lowest path found on which the guest can travel without end, over the defect's lowest form. The pair has to travel as a whole, so the vacancy must also get round the guest, or leave it and come back. A binding energy is positive where the two attract. The activation energies are the highest saddle over the lone guest on its site, with and without the cost of making the vacancy, and hold at low temperature while few guests are paired. But where a vacancy costs less than the binding energy, most guests on these sites are paired in equilibrium, so the one with equilibrium vacancies counts from the pair, and equals the migration barrier. Clusters aren't allowed for. A guest that prefers another sort of site has to pay that difference too. A removed host atom goes to a reservoir at either of two limits. Each is where the host meets that pure element (body-centred cubic Mo; diamond) or, if that comes first, where the other element's vacancies cost nothing. Each method has its own limits, which are named as in r²SCAN. These are outer bounds, which ignore antisites, the host's other compounds and any that the guest would form. A relaxation volume is by how much the defect would swell the crystal at a fixed shape (which the bulk modulus also assumes), and directions are on the conventional cell's three axes.", "known_errors": "Against measurements, the main method's activation energies with equilibrium vacancies, taken at a pure element's chemical potential or midway between the two and not at these records' narrower limits, were 51% off on average (2.25 eV, and at worst 101% too high, for Mo in MoSi₂) for 10 cases in TiC, ZrC, NbC, NiAl, MoSi₂, TiSi₂, CoSi₂ and TiN, and 9 were too high. That misses our mark for the values. The other functionals erred alike. The cell's size and the search's limits explain a part. The rest, which wasn't tested, is probably that real samples are off stoichiometry, and diffuse by clusters of defects or along boundaries. So diffusion in a real film may be many decades faster. The barrier wasn't checked apart from the other terms. In tests, a final mesh 1.6 times as dense moved 9 barriers by 0.01 eV on average (0.4% of their size, and 0.03 eV at most), and 21 vacancies' formation energies by 0.03 eV on average (1.4% of their size, and 0.13 eV at most). Cells of twice the size moved 14 barriers by 0.09 eV on average (3.0% of their size, and 0.39 eV at most), and 12 vacancies' formation energies by 0.07 eV on average (2.3% of their size, and 0.29 eV at most). VASP in our DFT code's place moved 7 barriers by 0.01 eV on average (0.3% of their size, and 0.02 eV at most), and 4 vacancies' formation energies by 0.01 eV on average (0.3% of their size, and 0.02 eV at most). The search can miss a lower path or form. Of 53 routes that a test searched again, twice as hard and with other potentials, 4 ended with a saddle or a resting form over 0.1 eV lower, and 2 with one that much higher, by up to 23% of the barrier. Binding energies are less sure in proportion. The denser mesh moved 7 of them by 0.03 eV on average (9% of their size, and 0.06 eV at most), and the larger cells moved 10 by 0.04 eV (10%, and 0.14 eV at most).", "host": {"name": "hexagonal MoC", "structure": "WC type", "space_group": "P-6m2 (187)", "r²SCAN lattice constants, Å": [2.912, 2.912, 2.817], "r²SCAN bulk modulus, GPa": 365, "supercell": "128 sites, at least 11.27 Å from their images", "formation energy, eV per atom": {"r²SCAN": -0.21, "PBEsol": -0.23, "RPBE": -0.18, "optB86b-vdW": -0.23}, "r²SCAN mean Bader charges, e": {"Mo": 1.34, "C": -1.34}, "r²SCAN chemical potentials, in eV from the pure elements'": {"Mo-rich": {"Mo": 0.0, "C": -0.43}, "C-rich": {"Mo": -0.43, "C": 0.0}}}, "values": {"migration barrier, eV": {"r²SCAN": 2.88, "PBEsol": 2.89, "RPBE": 2.77, "optB86b-vdW": 3.0, "HSE06": 2.52}, "vacancy's formation energy, eV": {"against pure Mo": {"r²SCAN": 5.99, "PBEsol": 6.28, "RPBE": 5.59, "optB86b-vdW": 6.09}, "Mo-rich": {"r²SCAN": 5.99, "PBEsol": 6.28, "RPBE": 5.59, "optB86b-vdW": 6.09}, "C-rich": {"r²SCAN": 5.56, "PBEsol": 5.83, "RPBE": 5.22, "optB86b-vdW": 5.64}}, "activation energy with equilibrium vacancies, eV": {"Mo-rich": {"r²SCAN": 7.89, "PBEsol": 8.54, "RPBE": 7.55, "optB86b-vdW": 8.23}, "C-rich": {"r²SCAN": 7.46, "PBEsol": 8.09, "RPBE": 7.18, "optB86b-vdW": 7.78}}, "binding energy of the lowest pair, eV": {"r²SCAN": 0.98, "PBEsol": 0.62, "RPBE": 0.8, "optB86b-vdW": 0.85}, "activation energy at a fixed concentration of vacancies, eV": {"r²SCAN": 1.9, "PBEsol": 2.26, "RPBE": 1.96, "optB86b-vdW": 2.15}, "r²SCAN binding energy of a pair 5.04 Å apart, partly with the quicker settings, eV": 0.02, "the path's highest hop that moves the guest": {"in which": "the guest moves 1.56 Å", "its top over the lowest pair, eV": {"r²SCAN": 0.79, "PBEsol": 0.43, "RPBE": 0.63, "optB86b-vdW": 0.62}}, "directions": "That barrier is for travel within the (0 0 1) plane or any equivalent. A vacancy that goes further than 5.1 Å from the guest wasn't tried, and might open more directions at that barrier.", "migration barrier in all three dimensions (an upper bound), eV": {"r²SCAN": 3.57, "PBEsol": 3.38, "RPBE": 3.3, "optB86b-vdW": 3.49}, "agreement": "r²SCAN, PBEsol, RPBE and optB86b-vdW put the migration barrier from 2.77 to 3.00 eV, a spread of 8% of r²SCAN's value."}, "rates": {"about": "Each is log₁₀ of a rate in s⁻¹, as ν exp(−E/kT) with that functional's energy. ν is 3.9 THz, the frequency in a sine-shaped well of the limiting hop's r²SCAN height, length and mass. That leaves out the entropy and the number of equivalent hops, which can add two or more decades, and an error of 0.1 eV is 0.75 decades at 400 °C.", "one pair's passages over the highest saddle": {"100 °C": {"r²SCAN": -26.3, "PBEsol": -26.4, "RPBE": -24.8, "optB86b-vdW": -27.9}, "400 °C": {"r²SCAN": -9.0, "PBEsol": -9.0, "RPBE": -8.1, "optB86b-vdW": -9.8}, "800 °C": {"r²SCAN": -0.9, "PBEsol": -1.0, "RPBE": -0.4, "optB86b-vdW": -1.5}}}, "the lowest form, in r²SCAN": {"form": "The guest lies off the sites, 1.41 Å from the nearest. Empty sites: Mo (1.4 Å from the guest), Mo (1.4 Å from the guest).", "guest's nearest atoms' distances, Å": {"C": [1.79, 1.79, 1.79]}, "guest's Bader charge, e": 2.71, "guest's Bader volume, Å³": 6.0, "guest's moment, μB": 0.0, "relaxation volume, Å³": 0.1, "atoms around the guest (x y z from it, Å)": "C 0.00 1.79 0.00; C 1.55 -0.90 0.00; C -1.55 -0.90 0.00; Mo -1.45 2.52 -1.42; Mo 1.45 2.52 -1.42; Mo -1.45 2.52 1.43; Mo 1.45 2.52 1.43; Mo 2.91 -0.01 -1.42; Mo -2.91 -0.01 -1.42; Mo 2.91 -0.01 1.43; Mo -2.91 -0.01 1.43; Mo -1.46 -2.52 -1.42; Mo -1.46 -2.52 1.42; Mo 1.46 -2.52 -1.42; Mo 1.46 -2.52 1.42; C -2.90 1.67 0.00; C 2.90 1.67 0.00; C 0.00 -3.35 0.00; C 0.00 1.79 -2.89; C 0.00 1.79 2.89; C 1.55 -0.90 -2.89; C -1.55 -0.90 -2.89"}, "the highest saddle, in r²SCAN": {"on a hop in which": "an atom of Mo moves 2.91 Å", "that atom's nearest atoms' distances, Å": {"C": [1.91, 1.91], "Mo": [2.48]}, "guest's nearest atoms' distances, Å": {"C": [2.06, 2.06, 2.06, 2.06, 2.64, 2.64], "Mo": [2.55, 2.55]}, "guest's Bader charge, e": 1.95, "guest's Bader volume, Å³": 7.4, "guest's moment, μB": 0.0, "relaxation volume, Å³": 0.4, "atoms around the guest (x y z from it, Å)": "C -1.05 -1.09 1.40; C -1.05 -1.09 -1.40; C 0.42 1.46 1.39; C 0.42 1.46 -1.39; Mo -1.06 2.31 0.00; Mo -2.54 -0.23 0.00; C 1.85 -1.07 1.55; C 1.85 -1.07 -1.55; Mo 0.42 -0.24 2.79; Mo 0.42 -0.24 -2.79; Mo -1.00 -2.79 0.00; Mo 1.92 2.26 0.00; C -2.50 1.45 1.41; C -2.50 1.45 -1.41; Mo 2.81 -1.64 0.00"}, "path": {"about": "Energies here are r²SCAN's with the quicker settings, over form A, which is the lowest with the final ones. These hops can be repeated without end, and each round advances the guest by 2.52 Å along [1 -1 0] on average.", "forms": {"A": {"energy, eV": 0.0, "form": "The guest lies off the sites, 1.41 Å from the nearest. Empty sites: Mo (1.4 Å from the guest), Mo (1.4 Å from the guest)."}, "B": {"energy, eV": 0.37, "form": "The guest is on a site of Mo, 0.44 Å from its centre. Empty site: Mo (2.9 Å from the guest)."}, "C": {"energy, eV": 0.53, "form": "The guest lies off the sites, 1.44 Å from the nearest. Empty sites: Mo (1.4 Å from the guest), Mo (1.5 Å from the guest)."}, "D": {"energy, eV": 1.99, "form": "The guest is on a site of Mo, 0.62 Å from its centre. Empty or shared sites: Mo (3.1 Å from the guest), Mo (3.5 Å from the guest). An atom of Mo (2.4 Å from the guest) lies off the sites, 2.13 Å from an atom of C."}}, "hops": [{"from": "B", "to": "C", "in which": "the guest moves 1.56 Å", "top, eV": 0.79}, {"from": "C", "to": "B", "in which": "the guest moves 1.56 Å", "top, eV": 0.79}, {"from": "B", "to": "B", "in which": "an atom of Mo moves 2.91 Å", "top, eV": 2.94}, {"from": "B", "to": "D", "in which": "an atom of Mo moves 1.8 Å", "top, eV": 2.34}, {"from": "D", "to": "B", "in which": "an atom of Mo moves 1.36 Å", "top, eV": 2.34}]}, "run_times": ["r²SCAN relaxation of the perfect supercell, in our DFT code (128 atoms): 54 s on 16 vCPUs (AMD EPYC).", "r²SCAN single points at the full cutoff, on the fine mesh with a search for lower electronic states, and on the coarse mesh, in our DFT code, 9 runs (127 to 128 atoms): 450 to 1,514 s each on 16 vCPUs (AMD EPYC, AMD EPYC 9755, Intel Xeon, Intel Xeon 6975P-C).", "single points in PBEsol, RPBE, optB86b-vdW, in our DFT code, 4 runs (127 to 128 atoms): 96 to 1,011 s each on 8 vCPUs (AMD EPYC, AMD EPYC 9755).", "relaxations of a reference crystal or molecule in each functional, in our DFT code, 8 runs (1 to 8 atoms): 5 to 15 s each on 8 vCPUs (AMD EPYC).", "a search for forms and paths with the learned potential PET-OMat-S 1.0, which only proposes structures (127 atoms): 2,329 s on 8 vCPUs (AMD EPYC).", "a stretch of the search for the lowest path, which is many r²SCAN relaxations and elastic bands, in our DFT code, 8 runs (127 atoms): 1,578 to 3,979 s each on 16 vCPUs (Intel Xeon).", "single points in HSE06, in our DFT code (127 atoms): 58 s on one H100.", "a search for single sites' forms with the learned potential PET-OMat-S 1.0, which only proposes structures, 2 runs (127 to 128 atoms): 78 to 419 s each on 4 vCPUs (AMD EPYC).", "r²SCAN relaxations of one site, in our DFT code, 2 runs (127 to 128 atoms): 111 to 503 s each on 8 vCPUs (AMD EPYC)."]}